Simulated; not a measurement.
{"formula": "Ac2PuTe3", "space_group": "Immm", "property": "relaxed structure and formation energy", "method": {"name": "r²SCAN+rVV10", "program": "dft", "known_error": "On compounds of Pa to Cm in our tests, with or without rVV10, it missed over 50 measured formation enthalpies by 0.07 to 0.08 eV per atom and 147 volumes by 2.2% on average."}, "notes": ["A learned potential took the relaxation's first steps, and DFT finished it. No distortion of lower symmetry was looked for, except any that an order of spins or orbitals brings, so the crystal may be unstable against one.", "The values with spin–orbit coupling rest on a further run, with no atom moved and the spins started along c. All the others leave it out. With Pa to Cm we haven't tested the coupling's effect on the formation energy against measurement, and it can differ much between functionals and between programs.", "The hull is built from a list of measured and predicted phases of these elements, in the same method. Most of those were relaxed by a learned potential and then loosely by DFT, which in a few left the potential's cell as it was.", "In our tests the cohesive energies of Th to Cm missed by up to 1 eV per atom.", "The density takes Pu's mass number as 244.", "The states at the Fermi level are averaged over about 0.1 eV.", "A label such as Te1 counts that element's sites, in the structure's order.", "Our list of phases has no other structure of this formula, so none was compared.", "A partly filled 5f shell has several states in r²SCAN, and a calculation can end in one that is up to 0.1 eV per atom above the lowest, with another gap and another ranking of the magnetic orders. In our tests, r²SCAN's volumes for metals with moments on plutonium ran from 6% too small to 10% too large.", "The moments on plutonium are the spins alone, without the orbital moment, which opposes the spin and is usually as large or larger. The real moments on plutonium, and their order, may be quite different, and in many such metals they vanish. With five 5f electrons plutonium's real moment is about 1 μB at most, and with six it is zero, so a larger spin here doesn't mean a larger real moment.", "Actinium and plutonium have no stable isotopes, so this crystal is radioactive.", "DFT can miss strong correlation in the 5f bands of plutonium, so the real states at the Fermi level may be quite different.", "r²SCAN+rVV10 can give a metal moments that are too large, or that the real one lacks, and can choose the wrong order."], "caution": "Some of these results are doubtful; see the notes after them.", "values": {"formation_energy_eV_per_atom": -1.664, "energy_above_hull_meV_per_atom": 0, "cohesive_energy_eV_per_atom": 4.81, "band_gap_eV": 0.0, "states_at_fermi_level_per_eV_per_atom": 0.59, "unenhanced_sommerfeld_coefficient_mJ_per_K2_per_mol_of_atoms": 1.39, "density_g_per_cm3": 8.45, "volume_Å3_per_atom": 35.4, "magnetic_order": "antiferromagnetic", "kind_of_order_is_decided_in_this_method": true, "net_moment_μB_per_formula_unit": 0.0, "formation_energy_with_spin_orbit_eV_per_atom": -1.614, "band_gap_with_spin_orbit_eV": 0.0, "states_at_fermi_level_with_spin_orbit_per_eV_per_atom": 0.73, "dimensions_of_bonding": 3, "is_polar": false, "nearest_neighbours_Å": {"Pu–Te": 3.19, "Ac–Te": 3.29}, "neighbours": {"Ac": "6 Te (2 at 3.29, 2 at 3.31 and 2 at 3.34 Å) [AcTe₆ octahedron]", "Pu": "6 Te (4 at 3.19 and 2 at 3.29 Å) [PuTe₆ octahedron, angles 87 to 93°]", "Te1": "2 Pu at 3.29 Å and 4 Ac at 3.31 Å", "Te2": "2 Pu at 3.19 Å and 4 Ac (2 at 3.29 and 2 at 3.34 Å)"}, "lowest_mixture_of_other_formulas": [{"formula": "AcTe", "space_group": "Fm-3m", "share_of_atoms": 0.667, "formation_energy_eV_per_atom": -1.769, "structure_is_by_analogy": true}, {"formula": "PuTe", "space_group": "Fm-3m", "share_of_atoms": 0.333, "formation_energy_eV_per_atom": -1.446, "structure_is_from": "the Materials Project"}], "energy_above_that_mixture_meV_per_atom": -2}, "structure": {"cell": {"a": 4.628, "b": 6.58, "c": 13.952}, "sites": [["Ac", "4i", 0, 0, 0.3303], ["Pu", "2a", 0, 0, 0], ["Te", "2d", 0.5, 0, 0.5], ["Te", "4j", 0.5, 0, 0.1572]], "relaxed_in": "r²SCAN+rVV10", "before_relaxation": {"source": "a calculated one from the Alexandria database", "space_group": "Immm", "cell": {"a": 4.636, "b": 6.583, "c": 13.947}, "sites": [["Ac", "4i", 0, 0, 0.3288], ["Pu", "2a", 0, 0, 0], ["Te", "2d", 0.5, 0, 0.5], ["Te", "4j", 0.5, 0, 0.1553]]}}, "notes_on_the_results": {"notes": ["Through its 6 Te, Ac shares edges with 7 Ac and 5 Pu, and corners with 4 Ac (Ac–Te–Ac 174 to 180°) and 2 Pu. Through its 6 Te, Pu shares edges with 10 Ac and 2 Pu, and corners with 4 Ac and 2 Pu (Pu–Te–Pu 180°).", "The formation energy is relative to fcc Ac, distorted δ-Pu (not its usual form, antiferromagnetic in r²SCAN+rVV10, unlike the real metal) and trigonal Te.", "In its magnetic order, a distortion strains the crystal by up to 0.4% and shifts atoms by up to 0.01 Å, which is averaged out in the structure that is given."]}, "run_times": {"relaxation_and_ground_state": ["The learned potential PET-OMat, first guess at the structure, which DFT may not use (6 atoms): 16 s on 4 vCPUs (AMD EPYC).", "r²SCAN+rVV10 single point, 4 runs (6 atoms, spin-polarised): from 49 s (144 k-points, light settings) to 1.9 min (48 k-points) on 4 vCPUs (Intel Xeon), summing to 5.5 min.", "r²SCAN+rVV10 single point, 5 runs (12 atoms, spin-polarised, light settings): from 29 s to 2.4 min (both of those: 72 k-points) on 16 vCPUs (Intel Xeon), summing to 6.4 min.", "r²SCAN+rVV10 relaxation, 5 runs (spin-polarised): from 95 s (6 atoms, 192 k-points, 7 steps) to 8.8 min (12 atoms, 240 k-points, 4 steps) on 16 vCPUs, summing to 19 min.", "r²SCAN+rVV10 single point with band energies (12 atoms, 240 k-points, bands at 178 k-points, spin-polarised): 3.4 min on 16 vCPUs (AMD EPYC).", "r²SCAN+rVV10 single point with density of states (12 atoms, 54 k-points, 432-point k-mesh for the density of states, spin-polarised): 2.0 min on 16 vCPUs (Intel Xeon).", "r²SCAN+rVV10+SOC single point with density of states (12 atoms, 54 k-points, 432-point k-mesh for the density of states): 25 min on 16 vCPUs (Intel Xeon).", "Together these used 15 vCPU-hours."]}}